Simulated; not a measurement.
{"material": "amorphous HfAl₂O₅", "defect": "Mg in place of Hf", "method": "These results are calculated by density functional theory, in the hybrid HSE06 unless a key names another functional. The film is modelled by 6 periodic cells, with no surface, which were chosen from 8 for a low energy and a wide gap. First the learned potential PET-MAD-S 1.6 quenched them from the melt at about 70 K/ps, with springs to keep hot anions from pairing. r²SCAN then aged each by keeping whichever of over 100 local disturbances lowered it, and r²SCAN+rVV10 relaxed it to zero stress. Plain r²SCAN then relaxed its atoms once more. Each site is a random Hf atom of a cell. The film only relaxes about the defect, and isn't melted or annealed with it, so an impurity that was there during growth may be bonded otherwise. Our plane-wave PAW DFT code relaxed each charge at fixed volume and spin, first in r²SCAN (500 eV) from distorted starts and from the neighbouring charges' structures, and then in HSE06 (450 eV) from the best of those, at the k-point (¼, ¼, ¼), with Γ too for the band edges. Spin–orbit coupling and zero-point motion are left out. Charged cells have Kumagai and Oba's correction, and vertical levels that of Gake et al., both in our own code, with the film's dielectric constants from perturbation theory in r²SCAN, at Γ in one to three of its cells.", "known_error": "In our tests, mostly on vacancies, H and main-group guests in oxides and nitrides, a site's thermodynamic level in HSE06 moved by 0.05 eV in VASP at the same structures (root mean square), by 0.2 in a cell four times as large, and by 0.2 with 60% more starts, which moved a mean of six sites by 0.1. Most hardly moved, and a few by 1 eV or more. Those starts moved HSE06's vertical levels by 0.4 eV, and formation energies in both HSE06 and r²SCAN by 0.2, apart from two sites in Si₃N₄. Where we compared them, HSE06's gaps of such cells lay from about 1.5 eV under measured ones (SiO₂ and AlN) to about 1 over (Nb₂O₅), so whether a level near an edge is in a real film's gap isn't settled.", "check_against_measurements": "In HSE06, eleven vertical levels in amorphous oxides were 0.9 eV from measured absorption, photoemission and detrapping energies (root mean square), which misses our bar of 0.6, though an absorption also has the attraction that these leave out. The error in a change was 1.2 eV, against 2.1 for predicting none. HSE06's thermodynamic levels in two silicate glasses failed against redox potentials in melts: under 80% of pairs were in order, and changes were worse than predicting none. A melt compensates each charge and these cells don't, and the errors follow the defect's charge, by about 1 eV for each unit.", "definitions": "A level is the Fermi level at which two relaxed charges are equal in energy, whatever barrier lies between them. A vertical level keeps the atoms of its first charge, and has no attraction between electron and hole. Each method's edges are its own highest filled and lowest empty levels of the same cell with nothing added. They can be tail states, and they and the film's own traps can lie on the miscoordinated atoms that a fast quench leaves. U is the level at which a charge gains an electron less that at which it loses one. It is given only at sites where every carrier is on or beside the defect, and the spin on the Mg changes in both steps with no bond between anions made or broken, so its mean needn't be the difference of the mean levels. A carrier counts as spread if under about half of it lies in a sphere of 15 atoms' volume. So small a cell can't hold a shallow, hydrogen-like state. A state with no unpaired electron is spin-restricted. Each method has its own state of each charge, which is the lowest that it found, except that one with a spread carrier has to be 0.7 eV lower to count, and one with a carrier trapped elsewhere 0.5 eV. Charges that weren't tried can be lower, as the film itself can trap further carriers. A bond is any contact within 0.45 Å of the covalent radii's sum that no third atom bridges at over 80°. Formation energies have the Fermi level at the method's own valence edge, and exchange atoms with hcp Mg and hcp Hf. They leave out what the glass itself gained, where undoing the defect shows a gain. If the Mg held all the change, its formal valence would be the charge plus 4.", "charges_tried": ["0", "−1", "−2"], "sites": 6, "levels": [{"charges": "0/−1", "above_valence_edge_in_hse06_ev": {"mean": 1.9, "standard_deviation": 0.32, "sites": 6}, "below_conduction_edge_in_hse06_ev": {"mean": 3.83, "standard_deviation": 0.48, "sites": 6}, "above_valence_edge_by_site_in_hse06_ev": [1.72, 1.51, 1.7, 2.02, 2.07, 2.4], "above_valence_edge_where_all_carriers_are_on_or_beside_the_defect_in_hse06_ev": {"mean": 1.92, "standard_deviation": 0.4, "sites": 4}, "above_valence_edge_in_r2scan_ev": {"mean": 1.0, "standard_deviation": 0.26, "sites": 6}, "notes_on_hse06": ["At 4 of the 6 sites the spin changes on the atoms beside the Mg, and hardly on the Mg itself.", "At 1 of the 6 sites a carrier lies mainly on the film's atoms beyond the defect's first neighbours at charge 0, in a trap that the film has anyway or that the defect made.", "At 1 of the 6 sites a carrier lies mainly on the film's atoms beyond the defect's first neighbours at charge 0 and −1, in a trap that the film has anyway or that the defect made."]}, {"charges": "−1/−2", "above_valence_edge_in_hse06_ev": {"mean": 1.5, "standard_deviation": 0.25, "sites": 6}, "below_conduction_edge_in_hse06_ev": {"mean": 4.23, "standard_deviation": 0.37, "sites": 6}, "above_valence_edge_by_site_in_hse06_ev": [1.12, 1.72, 1.37, 1.4, 1.56, 1.8], "above_valence_edge_where_all_carriers_are_on_or_beside_the_defect_in_hse06_ev": {"mean": 1.51, "standard_deviation": 0.27, "sites": 5}, "above_valence_edge_in_r2scan_ev": {"mean": 0.73, "standard_deviation": 0.26, "sites": 6}, "notes_on_hse06": ["At 5 of the 6 sites the spin changes on the atoms beside the Mg, and hardly on the Mg itself.", "At 1 of the 6 sites a carrier lies mainly on the film's atoms beyond the defect's first neighbours at charge −1, in a trap that the film has anyway or that the defect made."]}, {"charges": "0/−2", "above_valence_edge_in_hse06_ev": {"mean": 1.7, "standard_deviation": 0.24, "sites": 6}, "below_conduction_edge_in_hse06_ev": {"mean": 4.03, "standard_deviation": 0.4, "sites": 6}, "above_valence_edge_by_site_in_hse06_ev": [1.42, 1.62, 1.54, 1.71, 1.81, 2.1], "above_valence_edge_where_all_carriers_are_on_or_beside_the_defect_in_hse06_ev": {"mean": 1.77, "standard_deviation": 0.25, "sites": 4}, "above_valence_edge_in_r2scan_ev": {"mean": 0.86, "standard_deviation": 0.23, "sites": 6}, "notes_on_hse06": ["At 2 of the 6 sites a carrier lies mainly on the film's atoms beyond the defect's first neighbours at charge 0, in a trap that the film has anyway or that the defect made."]}], "vertical_levels": [{"from_charge": "−1", "to_charge": "−2", "above_valence_edge_in_hse06_ev": {"mean": 3.56, "standard_deviation": 0.37, "sites": 5}, "below_conduction_edge_in_hse06_ev": {"mean": 2.21, "standard_deviation": 0.4, "sites": 5}, "above_valence_edge_by_site_in_hse06_ev": [3.8, 3.43, 2.97, null, 3.91, 3.68], "notes_on_hse06": ["At 1 of the 6 sites there is no value, as a carrier lay away from the defect, the orbital nearest the gap wasn't the defect's, the changed state wasn't found on it, or a calculation failed. The mean leaves such sites out."]}, {"from_charge": "−2", "to_charge": "−1", "above_valence_edge_in_hse06_ev": {"mean": 0.33, "sites": 1}, "below_conduction_edge_in_hse06_ev": {"mean": 5.18, "sites": 1}, "above_valence_edge_by_site_in_hse06_ev": [null, null, null, null, null, 0.33], "notes_on_hse06": ["At 5 of the 6 sites there is no value, as a carrier lay away from the defect, the orbital nearest the gap wasn't the defect's, the changed state wasn't found on it, or a calculation failed. The mean leaves such sites out."]}], "states_in_hse06": [{"charge": "0", "sites_by_where_its_carriers_lie": {"on or beside the defect": 4, "some trapped elsewhere in the film": 2}, "sites_where_it_is_the_lowest_of_the_charges_tried_somewhere_in_the_gap": 6, "sites_by_unpaired_electrons": {"0": 5, "2": 1}, "sites_by_element_with_most_spin": {"O": 1}, "sites_with_a_new_bond_between_anions": {"O–O": 5}, "the_guests_spin_and_bonds_are_of": "the 4 of these sites with no carrier elsewhere", "bonds_of_the_added_Mg": {"O": {"mean_number": 5.0, "mean_length_angstrom": 2.06}}, "formation_energy_in_r2scan_ev": {"mean": 6.25, "standard_deviation": 0.53, "sites": 6}}, {"charge": "−1", "sites_by_where_its_carriers_lie": {"on or beside the defect": 5, "some trapped elsewhere in the film": 1}, "sites_where_it_is_the_lowest_of_the_charges_tried_somewhere_in_the_gap": 1, "sites_by_unpaired_electrons": {"1": 6}, "sites_by_element_with_most_spin": {"O": 6}, "the_guests_spin_and_bonds_are_of": "the 5 of these sites with no carrier elsewhere", "spin_on_the_added_Mg_where_the_state_has_unpaired_electrons": {"mean": 0.0, "standard_deviation": 0.0, "sites": 5}, "bonds_of_the_added_Mg": {"O": {"mean_number": 5.2, "mean_length_angstrom": 2.1}}, "formation_energy_in_r2scan_ev": {"mean": 7.25, "standard_deviation": 0.47, "sites": 6}}, {"charge": "−2", "sites_where_it_is_the_lowest_of_the_charges_tried_somewhere_in_the_gap": 6, "sites_by_unpaired_electrons": {"0": 6}, "bonds_of_the_added_Mg": {"O": {"mean_number": 5.5, "mean_length_angstrom": 2.13}}, "formation_energy_in_r2scan_ev": {"mean": 7.98, "standard_deviation": 0.52, "sites": 6}}], "film": {"cells": 6, "atoms_in_a_cell": {"Al": 28, "Hf": 14, "O": 70}, "atoms_of_all_its_cells_by_number_of_bonds_in_r2scan": {"Al": {"4": 67, "5": 84, "6": 17}, "Hf": {"5": 4, "6": 35, "7": 39, "8": 6}, "O": {"2": 12, "3": 315, "4": 93}}, "density_in_r2scan_rvv10_g_per_cm3": 5.79, "static_dielectric_constant_in_r2scan": 13.41, "electronic_dielectric_constant_in_r2scan": 3.41, "gap_in_hse06_ev": 5.73, "gap_in_r2scan_ev": 4.59, "cells_found_to_trap_one_hole_stably_with_nothing_added_in_hse06": "6 of 6", "level_of_that_hole_above_valence_edge_in_hse06_ev": {"mean": 0.83, "standard_deviation": 0.22, "sites": 6}, "cells_found_to_trap_one_electron_stably_with_nothing_added_in_hse06": "6 of 6", "level_of_that_electron_above_valence_edge_in_hse06_ev": {"mean": 5.22, "standard_deviation": 0.3, "sites": 6}}, "run_times": ["a batch of r²SCAN relaxations in our DFT code, 89 runs (112 atoms): 14 to 1,048 s each on 16 vCPUs (AMD EPYC, Intel Xeon).", "a batch of r²SCAN single points in our DFT code, 6 runs (112 atoms): 10 to 14 s each on 16 vCPUs (AMD EPYC).", "a batch of HSE06 relaxations in our DFT code, 44 runs (112 atoms): 106 to 2,634 s each on 16 vCPUs (AMD EPYC).", "a batch of HSE06 single points in our DFT code, 11 runs (112 atoms): 27 to 545 s each on 16 vCPUs (AMD EPYC)."]}